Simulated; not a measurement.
{"formula": "Dy3AlC", "space_group": "Pm-3m", "property": "optical response and colour of a metal", "method": {"name": "r²SCAN", "program": "our DFT code", "known_error": "In our tests on 21 metals, its reflectance near 633 nm missed the measured one by 4 percentage points in the median, but by 19 to 28 in copper, TiN and AuAl₂, and in an earlier test by 38 in VN."}, "notes": ["The spectrum is that of independent particles, without local fields or spin–orbit coupling. The free electrons' damping isn't calculated, but taken as 0.1 eV. The transitions between bands are smeared by 0.1 eV, and their lifetimes, which would smooth peaks and dips, are left out.", "A reflectance is a flat surface's at normal incidence, and the colour is that of its mirror reflection in daylight. They and ε are means over polarisations. The film is free-standing and has that mean ε, and the sunlight is AM1.5G. The sphere is far smaller than the wavelength, and a value for a range is a mean over photon energy. The dip is the lowest clear local minimum from 390 to 750 nm, and its place is only rough.", "The 4f electrons of Dy are held in the core, so every transition from or to them is missing.", "The remaining notes are on the crystal's structure and ground state.", "Dy is calculated as trivalent, with its 4f electrons held in the core, so their moment and levels are left out. Its PAW file is pslibrary's, regenerated with an added f projector that was set by agreement with VASP."], "caution": "Some of these results are doubtful; see the notes after them.", "values": {"unscreened_plasma_energy_of_free_electrons_eV": null, "lowest_plasmon_eV": null, "interband_onset_eV": null, "reflectance_percent": {"450 nm": 56, "550 nm": 47, "633 nm": 46, "650 nm": 45}, "permittivity_at_633_nm": {"ε1": 12, "ε2": 17}, "dip_in_reflectance": {"wavelength_nm": 740, "reflectance_percent": 41}, "interband_ε2": {"0.5 eV": 28, "0.75 eV": 21, "1 eV": 17, "1.25 eV": 16, "1.5 eV": 14, "2 eV": 17, "3 eV": 15, "5 eV": 6.2}, "colour_CIELAB": {"L*": 74, "a*": 3, "b*": -7, "C*": 7}, "sunlight_absorbed_by_an_opaque_piece_percent": 53, "daylight_through_a_10_nm_film_percent": 24, "absorption_of_a_small_sphere_in_water_um2_per_um3": {"400 to 700 nm": 11, "700 to 1350 nm": 4.9}, "mean_interband_ε2_from_800_to_2500_nm": 19}, "structure": {"cell": {"a": 4.871}, "sites": [["Dy", "3c", 0, 0.5, 0.5], ["Al", "1a", 0, 0, 0], ["C", "1b", 0.5, 0.5, 0.5]], "relaxed_in": "r²SCAN", "starting_structure": "a calculated one from the Materials Project"}, "ground_state": {"method": "r²SCAN", "program": "our DFT code", "energy_above_hull_meV_per_atom": 0, "magnetic_order_without_4f_moments": "none"}, "notes_on_the_results": {"notes": ["In this method it is a semimetal, whose few free carriers depend on how the Fermi level is smeared. Their plasma energy comes out about 0.8 eV, which is too rough to count as a value, and the plasmon gets none either.", "Up to 8 eV, the mean ε₂ of the transitions between bands has local peaks of 25 at 2.8 eV, 9.2 at 4.5 eV and 4.7 at 6.8 eV. It is already over 1 at 0.3 eV, the lowest energy that is looked at, so no onset is given.", "Between 0.5 and 5 eV, a small sphere of it in water absorbs with its most prominent peak at 4.12 eV, where its cross-section for each volume is 61 μm² per μm³ and ε is −1.6 + 6.7i. By 5 eV that cross-section has risen further, to 84. The sphere's plasmon needs ε₁ near −3.5 and a small ε₂.", "The remaining notes are on the crystal's structure and ground state.", "The ground state's bands, in r²SCAN, touch or overlap only slightly, and that functional can close a real gap."]}, "run_times": {"this_property": ["Our DFT code, r²SCAN single point with independent-particle optics (5 atoms, 500 k-points, 48 empty bands): 2.3 min on 4 vCPUs (AMD EPYC)."]}}